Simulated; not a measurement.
{"formula": "MnCl2·2H2O", "space_group": "C2/m", "property": "dielectric response", "method": {"name": "r²SCAN+U+rVV10 (U = 1.7 eV on Mn) finite displacements for the vibrations and the Born charges, by forces and Berry phases, and HSE06 perturbation theory for the electronic permittivity, at 0 K, in its magnetic order", "program": "dft", "known_error": "In our tests of this method on magnetic insulators in which HSE06 gave a value, most of them with a U, the electronic permittivity was typically 5% from the measured one (12 crystals, whose mean errors reached 10%), and the static one typically 7% (15, many measured at room temperature, whose mean errors reached 21%), but no tested crystal was molecular or hydrogen-bonded or was made of layers or chains."}, "notes": ["Harmonic stretches of bonds to H lie several per cent above the real ones.", "Any group that turns in the real crystal, and would add to the static permittivity, is held here in one orientation.", "The indices and the reflectance, at normal incidence, hold well below the gap and above the vibrations, and the polarisability is by Clausius and Mossotti's relation. A single permittivity is a mean over directions, and the single index and the reflectance follow from the mean electronic permittivity. The principal indices are listed lowest first, and the birefringence is their spread.", "Tensors have x along a and y in the plane of a and b, and a Born tensor is that of the atom at its site's listed position, with a row for each direction of the field.", "The listed frequencies are harmonic, at Γ and transverse, with each degenerate set given once, and a negative one is imaginary. Stability away from Γ wasn't calculated.", "The remaining notes are on the crystal's structure and ground state.", "In our tests on oxides of divalent Mn or Ni, the gap in r²SCAN with a U was mostly too narrow, by up to 1.8 eV.", "r²SCAN+U+rVV10 can choose the wrong magnetic order, or give one to a crystal that really has none."], "caution": "Some of these results are doubtful; see the notes after them.", "values": {"static_permittivity": 7.27, "electronic_permittivity": 2.7, "ionic_permittivity": 4.57, "refractive_index": 1.64, "principal_refractive_indices": [1.602, 1.621, 1.704], "birefringence": 0.101, "reflectance_below_the_gap": 0.059, "electronic_polarisability_Å3_per_formula_unit": 9.82, "static_permittivity_tensor": [[9.0, 0, -3.28], [0, 4.55, 0], [-3.28, 0, 8.25]], "electronic_permittivity_tensor": [[2.72, 0, 0.13], [0, 2.57, 0], [0.13, 0, 2.81]], "born_charges_e": [{"site": "Mn", "mean": 2.29, "tensor": [[2.17, 0, -0.03], [0, 2.14, 0], [0.04, 0, 2.57]]}, {"site": "O", "mean": -1.17, "tensor": [[-1.05, 0, -0.23], [0, -1.41, 0], [-0.2, 0, -1.04]]}, {"site": "H", "mean": 0.59, "tensor": [[0.61, 0.3, 0.2], [0.29, 0.59, 0.28], [0.17, 0.23, 0.56]]}, {"site": "Cl", "mean": -1.16, "tensor": [[-1.26, 0, -0.16], [0, -0.85, 0], [-0.17, 0, -1.36]]}], "infrared_active_frequencies_cm-1": [109, 157, 164, 187, 225, 345, 386, 488, 582, 1609, 3529, 3600], "permittivity_that_each_adds": [1.64, 0.59, 0.08, 0.77, 0.64, 0.69, 0.03, 0.0, 0.05, 0.02, 0.02, 0.03], "other_optical_frequencies_cm-1": [-19, 129, 141, 191, 198, 365, 375, 536, 581, 1640, 3534, 3577], "highest_polar_longitudinal_frequency_cm-1": 3663}, "measured": ["Measured: refractive index 1.666 (at 589 nm, greatest principal value, 293 K).", "Measured: refractive index 1.613 (at 589 nm, middle principal value).", "Measured: refractive index 1.613 (at 589 nm, middle principal value, grain immersion in white light)."], "structure": {"cell": {"a": 7.232, "b": 8.659, "c": 3.666, "beta": 97.5}, "sites": [["Mn", "2a", 0, 0, 0], ["O", "4g", 0, 0.2457, 0], ["H", "8j", 0.0825, 0.3126, 0.1608], ["Cl", "4i", 0.2478, 0, 0.5517]], "relaxed_in": "r²SCAN+U+rVV10 (U = 1.7 eV on Mn)", "starting_structure": "a measured one from the Crystallography Open Database"}, "ground_state": {"method": "r²SCAN+U+rVV10", "program": "dft", "energy_above_hull_meV_per_atom": 0, "magnetic_order": "antiferromagnetic"}, "notes_on_the_results": {"notes": ["Those differ slightly, which adds to the error of any difference between the runs, and can by itself fail a check.", "Perturbation theory here doesn't take r²SCAN with spin, so the electronic permittivity is HSE06's, on the same structure. The field's k-mesh was a little too coarse. So HSE06's response is corrected by half of the change that PBEsol+U shows from that mesh to a converged one, since HSE06's electronic permittivity changed by about that share in our tests. Uncorrected, the mean electronic permittivity is 2.69.", "Of the 4.57 that the ions add to the mean permittivity, 1.64 comes from the vibration at 109 cm⁻¹ (kinetic energy 66% O and 33% Mn), 0.77 from that at 187 cm⁻¹ (40% Cl, 40% Mn and 13% O) and 0.69 from that at 345 cm⁻¹ (94% H).", "The lowest optical vibration's kinetic energy is 49% O and 49% Cl, and the highest one's 92% H.", "The lowest frequency is too near zero to tell whether the crystal would distort, since for such a vibration a real one under 33 cm⁻¹ can't be told from an imaginary one.", "The structure's symmetry forbids piezoelectricity.", "For comparison, the crystal was relaxed again and calculated wholly in PBEsol, with a U of 3.9 eV on Mn, without dispersion forces. Its volume there is 4.0% larger. Its gap on the k-mesh is then 4.25 eV. That gives a mean electronic permittivity of 2.83 and a static one of 7.02, with the lowest vibration at 27 cm⁻¹. That relaxation, and any run in PBEsol with phonons or Berry phases, count in this record's times, but not in its values."]}, "run_times": {"this_property": ["r²SCAN+U+rVV10 finite-difference Γ-point phonons with their ground state (18 atoms, 45 k-points, spin-polarised): 85 s on 16 vCPUs (AMD EPYC).", "r²SCAN+U+rVV10 single point with Berry-phase polarisation, 17 runs (18 atoms, 4×4×4 k-mesh, spin-polarised): 6 to 13 s each on 16 vCPUs (AMD EPYC), summing to 2.8 min.", "HSE06 single point (18 atoms, 16 k-points, spin-polarised): 11 s on 16 vCPUs (AMD EPYC).", "HSE06 DFPT permittivity and Born charges with their ground state (18 atoms, 16 k-points, spin-polarised): 13 min on 16 vCPUs (AMD EPYC).", "PBEsol+U single point (18 atoms, 45 k-points, spin-polarised): 9 s on 4 vCPUs (AMD EPYC).", "PBEsol+U single point (18 atoms, 192 k-points, spin-polarised): 8 s on 16 vCPUs (AMD EPYC).", "PBEsol+U single point with band energies, 2 runs (18 atoms, 192 k-points, spin-polarised): 8 s (bands at 15 k-points) and 13 s (bands at 100 k-points) on 16 vCPUs (AMD EPYC).", "PBEsol+U DFPT permittivity and Born charges with their ground state (18 atoms, 16 k-points, spin-polarised): 29 s on 16 vCPUs (AMD EPYC).", "PBEsol+U DFPT permittivity and Born charges with their ground state (18 atoms, 45 k-points, further k-points of its own for the field's response, spin-polarised): 19 s on 16 vCPUs (AMD EPYC).", "PBEsol+U relaxation, 3 runs (18 atoms, spin-polarised): from 6 s (45 k-points, 2 steps) to 15 s (45 k-points, 10 steps) on 16 vCPUs (AMD EPYC), summing to 33 s.", "PBEsol+U single point with band energies, 2 runs (18 atoms, 175 k-points, spin-polarised): 15 s (bands at 29 k-points) and 20 s (bands at 106 k-points) on 16 vCPUs (AMD EPYC).", "PBEsol+U DFPT Γ-point phonons, permittivity and Born charges with their ground state (18 atoms, 45 k-points, further k-points of its own for the field's response, spin-polarised): 46 s on 16 vCPUs (AMD EPYC).", "Together these used 5.4 vCPU-hours."]}}